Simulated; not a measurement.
{"formula": "Y3O4Br", "space_group": "Cmcm", "property": "point defect", "of": {"defect": "O vacancy", "site": ["O", "4c", 0, 0.5666, 0.25]}, "method": {"name": "HSE06 supercell at one k-point, with the atoms held where r²SCAN left them after a search in PBEsol, and corrected for its size", "program": "VASP 6.6.1, with our DFT code for the band gap and the permittivities, and pydefect 0.10.1 for the correction", "known_error": "Seven anion vacancies' levels were 0.5 eV from measured ones on average."}, "notes": ["The remaining notes are on the crystal's structure and ground state.", "The gap in r²SCAN is typically 20 to 30% too narrow, by our tests."], "caution": "Some of these results are doubtful; see the notes after them.", "structure": {"cell": {"a": 4.064, "b": 11.721, "c": 11.616}, "sites": [["Y", "4c", 0, 0.3819, 0.25], ["Y", "8f", 0, 0.3141, 0.603], ["O", "4c", 0, 0.5666, 0.25], ["O", "4c", 0, 0.809, 0.25], ["O", "8f", 0, 0.27, 0.0896], ["Br", "4a", 0, 0, 0]], "relaxed_in": "r²SCAN", "starting_structure": "a calculated one from the Materials Project"}, "values": {"host_band_gap_eV": 5.77, "stable_charges": [2, 1, 0], "transition_levels": [{"charges": "+2/+1", "above_valence_band_eV": 3.03, "below_conduction_band_eV": 2.75}, {"charges": "+1/0", "above_valence_band_eV": 4.19, "below_conduction_band_eV": 1.58}]}, "ground_state": {"method": "r²SCAN", "program": "our DFT code", "energy_above_hull_meV_per_atom": 0, "magnetic_order": "none"}, "notes_on_the_results": {"notes": ["Charges from +2 to −2 were calculated, in a supercell of 80 atoms whose images lie 11.6 Å apart. There, at one mean-value k-point, away from Γ, VASP relaxed 14 defect structures with PBEsol, and then, with r²SCAN, the best at each charge that the defect held. A relaxation stops, often at its first step in the second functional, once it is predicted to gain under 4 meV more in the first or 8 meV in the second, and that gain is counted. One that runs out of steps may have up to 50 meV left. The size correction (after Kumagai and Oba) uses a static permittivity of 9.4 to 15.0 by axis. Of three sites it is on the one that is lowest at a charge of +2, by 0.04 and 0.24 eV in PBEsol. Its other charges were started only there, and on another site its levels may differ.", "VASP then ran HSE06 on five of the defect's structures and on the perfect cell, with the atoms held. Those are the states that were stable in r²SCAN or might become so, and the hybrid hasn't tested any other charge. The valence-band top is the perfect cell's highest level, moved by r²SCAN's step from its k-point to the true top, and the gap of 5.8 eV is HSE06's by our DFT code.", "As the Fermi level rises through the gap, the defect's charge goes from +2 to +1, then 0. (+2/+1) lies 3.03 eV above the valence-band top and 2.75 eV below the conduction-band bottom. (+1/0) lies 4.19 eV above the valence-band top and 1.58 eV below the conduction-band bottom. No negative state was found to be stable in the gap (though the crossing (0/−1) lies only 0.02 eV inside the conduction band).", "Counting from the valence-band top, the study from r²SCAN's energies, in the same gap, has (+2/+1) at 2.89 eV; (+1/0) at 4.27 eV; (0/−1) at 5.71 eV.", "At a charge of +2, its 3 nearest Y (at first 2.17 to 2.21 Å away) move about 0.25 Å outwards. At a charge of +1, with one unpaired electron and 85% of the atoms' spin on three Y, its 3 nearest Y (at first 2.17 to 2.21 Å away) move about 0.1 Å outwards. At a charge of 0, its 3 nearest Y (at first 2.17 to 2.21 Å away) move about 0.05 Å outwards.", "HSE06 often makes so wide a gap too narrow, by a few tenths of an eV or, in the widest, by over 2 eV, so levels may lie further from one edge or both than is given, and one just inside the true gap may be missed."]}, "run_times": {"this_property": ["Our DFT code, r²SCAN single point (16 atoms, 40 k-points): 7 s on 4 vCPUs (Intel Xeon 6975P-C).", "Our DFT code, HSE06 single point with band energies (16 atoms, 24 k-points, bands at 1 k-point): 62 s on 16 vCPUs (AMD EPYC).", "Our DFT code, r²SCAN single point with band energies (16 atoms, 96 k-points, bands at 4 k-points): 12 s on 4 vCPUs (AMD EPYC).", "Our DFT code, r²SCAN DFPT Γ-point phonons, permittivity and Born charges with their ground state (16 atoms, 40 k-points, further k-points of its own for the field's response): 46 s on 16 vCPUs (AMD EPYC).", "pydefect, finite-size charge corrections, 20 runs: 2 to 3 s each on 4 vCPUs, summing to 49 s.", "Its runs, timed or not, include those on the perfect crystal, and the semilocal search for the defect's structures."]}}